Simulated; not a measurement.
{"formula": "La3CuGa", "space_group": "P2_1/m", "property": "relaxed structure and formation energy", "method": {"name": "r²SCAN", "program": "dft", "known_error": "On alloys and other crystals with few anions or none in our tests, it missed measured formation enthalpies by 0.05 eV per atom and volumes by 1.5% on average. Its competing phases and elements may have used any of our builds. Put on one zero, their energies agreed within 0.13 meV per atom in nine of ten, but about one magnetic run in fifty ended in another state."}, "notes": ["The hull is built from a list of measured and predicted phases of these elements, in the same method. Most of those were relaxed by a learned potential and then loosely by DFT, which in a few left the potential's cell as it was.", "In our tests the cohesive energies of 22 transition metals missed by 0.4 eV per atom on average, and a compound carries its elements' errors in proportion.", "The states at the Fermi level are averaged over about 0.1 eV.", "A label such as La1 counts that element's sites, in the structure's order.", "The formation energy is relative to double hcp La, fcc Cu and α-Ga.", "Our list of phases has no other structure of this formula, so none was compared."], "caution": "Some of these results are doubtful; see the notes after them.", "values": {"formation_energy_eV_per_atom": -0.293, "energy_above_hull_meV_per_atom": 71, "cohesive_energy_eV_per_atom": 4.0, "band_gap_eV": 0.0, "states_at_fermi_level_per_eV_per_atom": 0.8, "unenhanced_sommerfeld_coefficient_mJ_per_K2_per_mol_of_atoms": 1.89, "density_g_per_cm3": 6.48, "volume_Å3_per_atom": 28.2, "magnetic_order": "antiferromagnetic", "kind_of_order_is_decided_in_this_method": false, "net_moment_μB_per_formula_unit": 0.0, "dimensions_of_bonding": 3, "is_polar": false, "nearest_neighbours_Å": {"La–Cu": 3.03, "La–Ga": 3.14}, "neighbours": {"La1": "2 Ga at 3.14 and 3.23 Å, 2 Cu at 3.17 Å and 9 La at 3.47 to 4.02 Å", "La2": "4 Cu (1 at 3.05, 2 at 3.14 and 1 at 3.40 Å), 4 Ga (2 at 3.18, 1 at 3.21 and 1 at 3.35 Å) and 6 La at 3.47 to 4.00 Å", "La3": "2 Cu at 3.03 and 3.68 Å, 2 Ga at 3.18 Å and 9 La at 3.64 to 4.01 Å", "Cu": "8 La at 3.03 to 3.68 Å and 3 Ga (2 at 3.33 and 1 at 3.54 Å)", "Ga": "8 La at 3.14 to 3.35 Å and 2 Cu at 3.33 Å"}, "lowest_mixture_of_other_formulas": [{"formula": "LaCu", "space_group": "Pnma", "share_of_atoms": 0.4, "formation_energy_eV_per_atom": -0.162, "structure_is_from": "the Materials Project"}, {"formula": "La5Ga3", "space_group": "P4/ncc", "share_of_atoms": 0.4, "formation_energy_eV_per_atom": -0.557, "structure_is_from": "the Materials Project"}, {"formula": "La3Ga", "space_group": "P2_1/c", "share_of_atoms": 0.2, "formation_energy_eV_per_atom": -0.38, "structure_is_from": "our own calculations"}], "energy_above_that_mixture_meV_per_atom": 71}, "structure": {"cell": {"a": 5.456, "b": 5.16, "c": 10.31, "beta": 103.76}, "sites": [["La", "2e", 0.058, 0.25, 0.1538], ["La", "2e", 0.2204, 0.25, 0.5001], ["La", "2e", 0.4199, 0.25, 0.8653], ["Cu", "2e", 0.7597, 0.25, 0.6713], ["Ga", "2e", 0.6223, 0.25, 0.3183]], "relaxed_in": "r²SCAN", "before_relaxation": {"source": "a calculated one from the Alexandria database", "space_group": "Cmcm", "cell": {"a": 5.371, "b": 19.377, "c": 5.352}, "sites": [["La", "4c", 0, 0.0636, 0.25], ["La", "4c", 0, 0.2476, 0.25], ["La", "4c", 0, 0.4285, 0.25], ["Cu", "4c", 0, 0.6535, 0.25], ["Ga", "4c", 0, 0.8458, 0.25]]}}, "notes_on_the_results": {"notes": ["DFT reaches this structure both by itself and after a learned potential has taken the relaxation's first steps. No distortion of lower symmetry was looked for, except any that an order of spins or orbitals brings, so the crystal may be unstable against one.", "The crystal's relaxation began in space group Cmcm with 10 atoms in the primitive cell, and didn't keep that symmetry.", "The magnetic order is undecided, since the lowest states are too close to rank with confidence. DFT often gives a metal weak moments that the real one lacks, so this one's may not be real."]}, "run_times": {"relaxation_and_ground_state": ["The learned potential PET-MAD, first guess at the structure, which DFT may not use (10 atoms): 12 s on 4 vCPUs (AMD EPYC).", "r²SCAN single point, 16 runs (10 atoms): from 15 s (128 k-points, light settings) to 2.1 min (128 k-points, spin-polarised, light settings) on 4 vCPUs, summing to 17 min.", "r²SCAN single point, 23 runs (spin-polarised): from 14 s (10 atoms, 192 k-points, light settings) to 2.1 min (20 atoms, 96 k-points, light settings) on 16 vCPUs (AMD EPYC), summing to 20 min.", "r²SCAN relaxation, 6 runs (spin-polarised): from 20 s (10 atoms, 75 k-points, 4 steps) to 3.9 min (20 atoms, 192 k-points, 5 steps) on 16 vCPUs (AMD EPYC), summing to 12 min.", "r²SCAN single point with band energies (20 atoms, 192 k-points, bands at 137 k-points, spin-polarised): 3.9 min on 16 vCPUs (AMD EPYC).", "Together these used 11 vCPU-hours."]}}